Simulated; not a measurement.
{"formula": "C10H10BrF6N2P", "space_group": "P2_1/c", "property": "effective masses", "method": {"name": "r²SCAN+rVV10 without spin–orbit coupling or phonons, as the bare bands' conductivity masses, averaged over each edge's carriers at 300 K", "program": "The DFT code and BoltzTraP2 26.3.1", "known_error": "We have no test on crystals of molecules, whose masses depend strongly on the functional, and whose real carriers often hop as small polarons."}, "notes": ["A carrier's mass is the harmonic mean over directions.", "The distance to the next band is the least at one k-point, among the states within 0.1 eV of the edge.", "Values are capped at 50 mₑ. A heavier mass is only rough, and the interpolation's noise can make it far too light.", "The remaining notes are on the crystal's structure and ground state.", "In a crystal of molecules, the gap in r²SCAN+rVV10 was typically 35 to 45% narrower than by G₀W₀ in our tests."], "values": {"electron_mass_mₑ": 2.0, "electron_masses_by_direction_mₑ": {"at 20° from a": 1.4, "at 14° from [101]": 2.4, "along b": 2.6}, "electron_density_of_states_mass_mₑ": 1.9, "effective_density_of_conduction_states_at_300_K_per_cm3": 6.7e+19, "conduction_bottom_at": "Γ", "distance_to_the_next_conduction_band_eV": 0.08, "hole_mass_mₑ": 1.9, "hole_masses_by_direction_mₑ": {"along a": 0.64, "normal to the ab plane": "over 50", "along b": "over 50"}, "hole_density_of_states_mass_mₑ": 8.2, "effective_density_of_valence_states_at_300_K_per_cm3": 5.9e+20, "valence_top_at": "Γ", "distance_to_the_next_valence_band_eV": 0.0}, "structure": {"cell": {"a": 6.688, "b": 10.445, "c": 9.234, "beta": 91.87}, "sites": [["C", "4e", 0.3249, 0.1967, 0.4815], ["C", "4e", 0.3681, 0.0206, 0.3304], ["C", "4e", 0.3825, 0.684, 0.16], ["C", "4e", 0.4518, 0.5679, 0.2156], ["C", "4e", 0.4964, 0.7497, 0.061], ["H", "4e", 0.2399, 0.7217, 0.1926], ["H", "4e", 0.2294, 0.2421, 0.5588], ["H", "4e", 0.3036, 0.5682, 0.791], ["H", "4e", 0.3669, 0.5142, 0.2927], ["H", "4e", 0.4476, 0.6596, 0.516], ["P", "2a", 0, 0, 0], ["N", "4e", 0.2625, 0.0845, 0.4272], ["Br", "2c", 0, 0, 0.5], ["F", "4e", -0.0029, 0.1062, 0.8726], ["F", "4e", 0.0288, 0.6117, 0.3811], ["F", "4e", 0.241, 0.0149, 0.0184]], "relaxed_in": "r²SCAN+rVV10", "starting_structure": "a measured one from the Crystallography Open Database"}, "ground_state": {"method": "r²SCAN+rVV10", "program": "dft", "energy_above_hull_meV_per_atom": 221, "magnetic_order": "none"}, "notes_on_the_results": {"notes": ["Holes, whose edge lies at Γ: 0.64 mₑ along a, 710 normal to the ab plane and 1300 along b, with a harmonic mean of 1.93. Their density-of-states mass, with all bands and valleys, is 8.22 mₑ. At the edge's own wavevector, the next band lies 0.01 eV lower. Among the states within 0.1 eV of the edge, that vertical distance falls to zero.", "The remaining notes are on the crystal's structure and ground state.", "Its volume ends 6% smaller than in the measured structure from which it began. The calculation leaves out thermal and zero-point expansion."]}, "run_times": {"this_property": ["r²SCAN+rVV10 single point with band energies, 5 runs (60 atoms, 16 k-points): from 26 s (bands at 32 k-points) to 95 s (bands at 320 k-points) on 16 vCPUs, summing to 4.0 min.", "BoltzTraP2, band interpolation and Boltzmann transport (60 atoms, 8 bands, 446 irreducible k-points): 4 s on 4 vCPUs (AMD EPYC).", "Together these used 64 vCPU-minutes."]}}